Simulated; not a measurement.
{"material": "amorphous SiO₂/largely crystalline HfO₂ with an oxide layer of 50% Ca and 50% Pb", "family": "dipole layers between amorphous silica and largely crystalline hafnia", "design": {"dopant": "Ca", "codopant": "Pb", "share": 50}, "added_cations_1e14_per_cm2": {"Ca": 3.63, "Pb": 3.63}, "method": "Learned potentials made this structure. NEP89 quenched the two films, and PET-MAD relaxed them, and then, with every mass set to 25 u, melted the middle of the stack at 5000 K, held it at 3200 K for 4.5 ps, cooled it to 1400 K in 9 ps and then to 100 K, and relaxed it. r²SCAN at 500 eV (PAW, Γ point, dipole correction) then relaxed it for up to 12 steps, towards 0.12 eV/Å. Atoms tagged 0 stayed where the potentials put them, and those tagged 2 moved as one body. The undoped stacks' and crystalline oxides' values were calculated beforehand in the DFT code, with the same PAW files. A threshold shift is the vacuum step of a blank, which is the same stack with a layer of HfO₂, less this stack's.", "check_against_measurements": "This method missed its check: for six elements, differences between mean shifts were 0.32 V off, where 0.25 was allowed and predicting no change gives 0.44. That supports a large change's direction, and not its size. The other quantities are unchecked. No measured shift was compared for Ca. No measured shift was compared for Pb.", "limits": "There is no silicon channel, gate metal or fixed charge, and the layer was put at the interface by hand. The potentials have no explicit long-range electrostatics. PET-MAD's energies favour large dipoles more than r²SCAN's do, so it probably exaggerates differences between layers. The slab's free faces can set its gap. The melt's height is fixed by an assumed volume for each oxide, which the added thickness mostly repeats.", "note": "This is one small glass. Its step scatters from glass to glass by 0.6 to 1.2 V, depending on the layer, so only the mean of many is a prediction. A state's shares are as the DFT code divides it among the atoms, and another division would give other shares.", "zero_of_the_shifts": "The blank only adds HfO₂ to HfO₂, which should shift nothing, yet its vacuum step lies 0.26 ± 0.05 V from that of the stack with no layer, for an unknown cause. So the zero of these shifts is unsure by about that much, and those from the blank were mostly more negative than the measured ones.", "threshold_shift_of_all_cells_V": {"mean": -0.841, "standard_error": 0.073, "cells": 128, "mean_from_the_stack_with_no_layer": -0.576}, "r2SCAN": {"vacuum_step_hafnia_less_silica_eV": 1.534, "slab_gap_eV": 1.336, "highest_filled_state_shares": {"Si": 0.0, "O": 0.96, "Hf": 0.04, "Pb": 0.0, "Ca": 0.0}, "lowest_empty_state_shares": {"Si": 0.44, "O": 0.48, "Hf": 0.0, "Pb": 0.09, "Ca": 0.0}, "threshold_shift_V": -2.952, "largest_force_left_eV_per_angstrom": 0.118, "dopants": {"Ca": {"effective_coordination_number": 5.15, "oxygen_bond_angstrom": 2.357, "share_of_its_oxygens_on_Si": 0.42, "share_of_its_oxygens_on_Hf": 0.79}, "Pb": {"effective_coordination_number": 3.06, "oxygen_bond_angstrom": 2.337, "share_of_its_oxygens_on_Si": 0.92, "share_of_its_oxygens_on_Hf": 0.23}}, "Si_O_Si_bridges": 36, "oxygens_on_one_Si": 23, "O_O_bonds": 0}, "structure_from_the_learned_potentials": {"cell_angstrom": [10.5, 10.5, 29.0], "elements": "Si O O Si Si Si Si O O Si Si O Si O O O O O O Si O O Si O O O O Si O Si O Si O O O O O O Si O O O Si O Si O Si Si O Si O Si Si O O Si O O O O O O O Si O Si O O O O O O O O O Hf Hf Hf O O O Hf O Hf O Hf O Hf Hf Hf O O O Hf O O Hf Hf O O Hf Hf O O O Hf O O Hf O O Hf O O O O O Hf Hf O O Hf O O Hf O O Hf Hf O O O O O O O O O O O Hf O O O Pb O Pb O Ca O O Ca O Ca O O Ca Pb Pb O", "tags": "0001100000110101011101100110010111110111010011111000110111100100101010101212122222122221221121121121212111221112112121221122122221112112112111221111111111111111", "positions_angstrom": [[0.76, 0.581, 5.821], [4.452, 4.374, 7.987], [8.65, 3.185, 6.71], [4.567, 4.135, 11.8], [9.805, 4.82, 10.493], [4.683, 7.5, 6.52], [5.706, 1.906, 5.914], [0.191, 9.733, 6.528], [2.17, 0.05, 5.169], [8.631, 1.666, 6.121], [6.93, 5.241, 10.109], [6.808, 3.924, 9.205], [9.533, 9.768, 7.67], [5.084, 2.795, 12.603], [4.379, 6.017, 5.908], [10.467, 3.705, 11.445], [1.183, 1.844, 6.746], [1.13, 10.372, 11.237], [8.281, 5.119, 11.019], [0.106, 2.254, 15.326], [5.341, 3.475, 5.649], [4.771, 7.581, 10.385], [9.157, 6.741, 14.424], [3.704, 10.429, 7.424], [3.813, 7.754, 7.876], [3.519, 9.533, 12.178], [0.073, 6.264, 10.517], [9.352, 4.511, 7.314], [2.787, 3.875, 6.01], [2.593, 3.756, 18.629], [4.206, 8.718, 5.53], [4.883, 2.144, 14.14], [10.141, 10.052, 9.113], [5.313, 3.221, 15.247], [5.176, 8.791, 17.648], [5.172, 5.788, 15.258], [7.197, 1.58, 5.371], [5.73, 5.145, 11.25], [3.27, 4.33, 9.13], [5.702, 8.168, 14.68], [8.646, 0.603, 7.364], [3.784, 3.54, 10.448], [1.56, 3.396, 6.958], [2.054, 3.38, 8.503], [3.509, 7.403, 9.442], [5.735, 0.757, 14.23], [10.47, 7.366, 11.707], [2.211, 9.147, 11.373], [2.401, 8.529, 9.864], [7.62, 7.162, 7.669], [9.89, 1.242, 5.128], [4.726, 0.668, 8.454], [6.41, 6.825, 15.262], [3.426, 4.802, 12.726], [8.622, 8.436, 7.666], [10.086, 10.153, 10.748], [7.118, 6.608, 9.151], [5.16, 0.401, 9.889], [3.391, 9.592, 15.954], [9.582, 4.357, 8.91], [0.354, 4.46, 6.679], [9.606, 8.669, 11.254], [4.675, 0.869, 5.194], [4.265, 4.461, 6.363], [9.079, 0.817, 11.188], [3.661, 10.243, 5.798], [2.886, 5.868, 9.46], [8.454, 5.859, 7.085], [1.442, 7.909, 12.165], [5.608, 1.663, 7.531], [2.396, 6.502, 15.94], [6.298, 7.531, 6.782], [5.214, 8.674, 20.144], [6.55, 1.601, 23.87], [1.573, 2.755, 19.321], [5.112, 1.6, 22.344], [10.011, 3.271, 19.565], [10.368, 5.095, 22.34], [6.224, 10.348, 22.057], [8.995, 5.094, 23.808], [3.698, 6.855, 21.865], [10.362, 1.599, 22.341], [10.41, 8.62, 20.219], [5.11, 8.601, 22.35], [3.696, 10.353, 21.862], [7.697, 10.348, 23.442], [8.956, 3.339, 21.857], [0.71, 6.876, 19.445], [7.7, 6.847, 23.442], [7.701, 3.344, 23.44], [0.134, 1.738, 13.756], [9.379, 8.139, 15.158], [3.739, 8.605, 23.822], [0.863, 5.186, 16.539], [10.208, 3.998, 17.687], [8.95, 6.849, 21.857], [3.339, 7.868, 17.225], [8.78, 8.411, 17.064], [1.298, 8.6, 23.869], [10.395, 5.153, 20.231], [2.447, 6.849, 23.446], [8.718, 9.955, 19.782], [6.233, 3.348, 22.049], [9.591, 10.006, 17.996], [8.067, 3.02, 19.096], [2.933, 1.068, 16.49], [0.984, 3.347, 22.049], [6.556, 5.096, 23.87], [6.029, 7.228, 19.028], [7.174, 6.873, 16.731], [0.986, 1.239, 16.258], [2.449, 3.347, 23.443], [2.874, 3.311, 17.0], [7.466, 9.768, 16.303], [0.976, 6.849, 22.056], [3.318, 1.784, 14.488], [0.974, 10.35, 22.056], [6.138, 3.472, 19.589], [2.445, 10.35, 23.446], [8.991, 8.599, 23.812], [7.871, 8.133, 18.987], [5.587, 9.912, 15.752], [3.74, 1.6, 23.818], [3.706, 3.346, 21.861], [4.669, 4.434, 16.754], [6.225, 6.85, 22.058], [1.304, 5.097, 23.869], [10.361, 8.6, 22.342], [5.116, 5.097, 22.345], [3.134, 0.401, 18.401], [0.968, 3.675, 15.159], [2.212, 8.106, 18.786], [8.947, 10.35, 21.855], [6.064, 5.41, 20.044], [5.227, 1.714, 20.189], [6.551, 8.598, 23.872], [10.06, 1.275, 20.167], [7.092, 0.269, 19.102], [1.298, 1.603, 23.871], [5.237, 0.933, 17.093], [5.061, 0.02, 19.059], [6.315, 3.851, 17.574], [3.744, 5.098, 23.814], [8.99, 1.594, 23.815], [7.572, 1.938, 9.505], [4.16, 3.894, 18.95], [8.854, 2.496, 12.774], [10.301, 6.908, 17.703], [1.427, 10.458, 19.674], [4.58, 6.342, 17.791], [1.94, 5.28, 18.439], [1.819, 3.064, 13.025], [9.048, 2.461, 15.729], [7.762, 1.32, 17.212], [9.743, 5.586, 15.382], [9.855, 6.627, 12.98], [8.262, 4.452, 16.684], [5.599, 9.157, 11.658], [3.442, 6.848, 13.823], [7.573, 6.351, 14.218]]}, "structure_after_r2SCAN": {"cell_angstrom": [10.5, 10.5, 29.0], "elements": "Si O O Si Si Si Si O O Si Si O Si O O O O O O Si O O Si O O O O Si O Si O Si O O O O O O Si O O O Si O Si O Si Si O Si O Si Si O O Si O O O O O O O Si O Si O O O O O O O O O Hf Hf Hf O O O Hf O Hf O Hf O Hf Hf Hf O O O Hf O O Hf Hf O O Hf Hf O O O Hf O O Hf O O Hf O O O O O Hf Hf O O Hf O O Hf O O Hf Hf O O O O O O O O O O O Hf O O O Pb O Pb O Ca O O Ca O Ca O O Ca Pb Pb O", "tags": "0001100000110101011101100110010111110111010011111000110111100100101010101212122222122221221121121121212111221112112121221122122221112112112111221111111111111111", "positions_angstrom": [[0.76, 0.581, 5.821], [4.452, 4.374, 7.987], [8.65, 3.185, 6.71], [4.579, 4.204, 11.733], [9.804, 4.862, 10.478], [4.683, 7.5, 6.52], [5.706, 1.906, 5.914], [0.191, 9.733, 6.528], [2.17, 0.05, 5.169], [8.631, 1.666, 6.121], [6.943, 5.28, 10.099], [6.843, 3.941, 9.222], [9.533, 9.768, 7.67], [5.179, 2.87, 12.444], [4.379, 6.017, 5.908], [10.441, 3.735, 11.412], [1.183, 1.844, 6.746], [1.112, 10.437, 11.198], [8.292, 5.208, 11.005], [0.173, 2.486, 15.214], [5.341, 3.475, 5.649], [4.74, 7.64, 10.419], [9.275, 6.859, 14.316], [3.704, 10.429, 7.424], [3.813, 7.754, 7.876], [3.518, 9.697, 12.1], [0.104, 6.292, 10.429], [9.352, 4.511, 7.314], [2.787, 3.875, 6.01], [2.714, 4.079, 18.482], [4.206, 8.718, 5.53], [4.887, 2.244, 13.964], [10.124, 10.058, 9.111], [5.245, 3.342, 15.065], [5.243, 9.03, 17.428], [5.31, 5.923, 15.028], [7.197, 1.58, 5.371], [5.712, 5.237, 11.183], [3.253, 4.368, 9.115], [5.778, 8.326, 14.457], [8.646, 0.603, 7.364], [3.769, 3.58, 10.416], [1.56, 3.396, 6.958], [2.054, 3.38, 8.503], [3.505, 7.451, 9.451], [5.772, 0.877, 14.017], [10.546, 7.382, 11.638], [2.226, 9.244, 11.309], [2.415, 8.623, 9.795], [7.62, 7.162, 7.669], [9.89, 1.242, 5.128], [4.726, 0.668, 8.454], [6.52, 6.992, 15.05], [3.435, 4.838, 12.66], [8.622, 8.436, 7.666], [10.066, 10.171, 10.751], [7.104, 6.641, 9.134], [5.172, 0.445, 9.888], [3.413, 9.797, 15.786], [9.582, 4.357, 8.91], [0.354, 4.46, 6.679], [9.632, 8.671, 11.243], [4.675, 0.869, 5.194], [4.265, 4.461, 6.363], [9.037, 0.812, 11.189], [3.661, 10.243, 5.798], [2.877, 5.909, 9.437], [8.454, 5.859, 7.085], [1.513, 7.957, 12.059], [5.608, 1.663, 7.531], [2.492, 6.726, 15.732], [6.298, 7.531, 6.782], [5.262, 8.959, 19.907], [6.489, 1.896, 23.634], [1.749, 3.05, 19.209], [5.051, 1.895, 22.108], [10.193, 3.537, 19.387], [10.306, 5.39, 22.104], [6.163, 10.644, 21.821], [8.934, 5.389, 23.572], [3.637, 7.15, 21.628], [10.301, 1.894, 22.105], [10.432, 8.93, 19.987], [5.048, 8.896, 22.114], [3.635, 10.648, 21.626], [7.636, 10.643, 23.206], [8.895, 3.635, 21.62], [0.752, 7.171, 19.267], [7.639, 7.142, 23.206], [7.639, 3.64, 23.204], [0.146, 1.821, 13.693], [9.491, 8.312, 14.936], [3.677, 8.9, 23.586], [1.043, 5.332, 16.352], [10.442, 4.139, 17.498], [8.889, 7.145, 21.621], [3.387, 8.092, 17.043], [8.892, 8.687, 16.845], [1.237, 8.895, 23.633], [10.4, 5.447, 19.999], [2.386, 7.145, 23.21], [8.816, 10.313, 19.508], [6.172, 3.643, 21.813], [9.682, 10.282, 17.719], [8.233, 3.42, 18.864], [3.005, 1.25, 16.314], [0.922, 3.642, 21.813], [6.494, 5.391, 23.634], [6.122, 7.522, 18.785], [7.258, 7.091, 16.524], [1.058, 1.525, 16.181], [2.388, 3.642, 23.207], [2.868, 3.72, 16.808], [7.54, 10.019, 16.054], [0.915, 7.144, 21.82], [3.324, 1.878, 14.263], [0.913, 10.646, 21.82], [6.291, 3.736, 19.403], [2.384, 10.646, 23.21], [8.929, 8.895, 23.576], [7.923, 8.472, 18.719], [5.655, 10.062, 15.58], [3.679, 1.895, 23.582], [3.644, 3.641, 21.624], [4.783, 4.629, 16.566], [6.164, 7.146, 21.822], [1.242, 5.392, 23.633], [10.3, 8.895, 22.106], [5.055, 5.392, 22.109], [3.225, 0.68, 18.227], [1.038, 3.87, 14.901], [2.261, 8.391, 18.58], [8.885, 10.645, 21.619], [6.25, 5.696, 19.715], [5.294, 1.995, 19.959], [6.489, 8.894, 23.636], [10.12, 1.538, 19.924], [7.172, 0.619, 18.82], [1.236, 1.898, 23.634], [5.263, 1.144, 16.832], [5.157, 0.296, 18.858], [6.419, 3.92, 17.324], [3.683, 5.394, 23.578], [8.929, 1.889, 23.579], [7.545, 1.926, 9.612], [4.304, 4.158, 18.723], [8.808, 2.555, 12.861], [10.329, 7.14, 17.541], [1.585, 10.727, 19.58], [4.678, 6.588, 17.539], [2.046, 5.599, 18.323], [1.802, 3.115, 12.838], [9.101, 2.772, 15.538], [7.672, 1.679, 16.902], [9.827, 5.755, 15.337], [10.023, 6.589, 12.911], [8.42, 4.831, 16.864], [5.605, 9.224, 11.759], [3.535, 6.925, 13.665], [7.694, 6.538, 14.016]]}, "run_times": ["melt and quench of 2 cells with the learned potential PET-MAD, 64 runs (160 atoms): 2,418 to 5,605 s each on 4 vCPUs (AMD EPYC, Intel Xeon).", "r²SCAN relaxation, 128 runs (160 atoms): 101 to 1,026 s each on 16 vCPUs (AMD EPYC, Intel Xeon).", "HSE06 single point, 4 runs (160 atoms): 413 to 654 s each on 16 vCPUs (AMD EPYC)."]}